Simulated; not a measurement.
{"material": "amorphous SiO₂/largely crystalline HfO₂ with an oxide layer of 75% Mo and 25% Sc", "family": "dipole layers between amorphous silica and largely crystalline hafnia", "design": {"dopant": "Sc", "codopant": "Mo", "share": 75}, "added_cations_1e14_per_cm2": {"Mo": 5.44, "Sc": 1.81}, "method": "Learned potentials made this structure. NEP89 quenched the two films, and PET-MAD relaxed them, and then, with every mass set to 25 u, melted the middle of the stack at 5000 K, held it at 3200 K for 4.5 ps, cooled it to 1400 K in 9 ps and then to 100 K, and relaxed it. r²SCAN at 500 eV (PAW, Γ point, dipole correction) then relaxed it for up to 12 steps, towards 0.12 eV/Å. Atoms tagged 0 stayed where the potentials put them, and those tagged 2 moved as one body. The undoped stacks' and crystalline oxides' values were calculated beforehand in the DFT code, with the same PAW files. A threshold shift is the vacuum step of a blank, which is the same stack with a layer of HfO₂, less this stack's.", "check_against_measurements": "This method missed its check: for six elements, differences between mean shifts were 0.32 V off, where 0.25 was allowed and predicting no change gives 0.44. That supports a large change's direction, and not its size. The other quantities are unchecked. No measured shift was compared for Mo. Measured with Sc alone, in other stacks: −0.05 V for a whole film of its oxide, with fixed charge taken out (Adachi et al., ECS Transactions 11(4), 157, 2007).", "limits": "There is no silicon channel, gate metal or fixed charge, and the layer was put at the interface by hand. The potentials have no explicit long-range electrostatics. PET-MAD's energies favour large dipoles more than r²SCAN's do, so it probably exaggerates differences between layers. The slab's free faces can set its gap. The melt's height is fixed by an assumed volume for each oxide, which the added thickness mostly repeats.", "note": "This is one small glass. Its step scatters from glass to glass by 0.6 to 1.2 V, depending on the layer, so only the mean of many is a prediction. A state's shares are as the DFT code divides it among the atoms, and another division would give other shares.", "zero_of_the_shifts": "The blank only adds HfO₂ to HfO₂, which should shift nothing, yet its vacuum step lies 0.26 ± 0.05 V from that of the stack with no layer, for an unknown cause. So the zero of these shifts is unsure by about that much, and those from the blank were mostly more negative than the measured ones. This layer's mean shift is negative from the blank and positive from the stack with no layer, so the calculation doesn't show which way it moves a threshold.", "threshold_shift_of_all_cells_V": {"mean": -0.142, "standard_error": 0.07, "cells": 127, "mean_from_the_stack_with_no_layer": 0.121}, "r2SCAN": {"vacuum_step_hafnia_less_silica_eV": -1.937, "slab_gap_eV": 2.25, "highest_filled_state_shares": {"Si": 0.0, "O": 0.95, "Hf": 0.05, "Mo": 0.0, "Sc": 0.0}, "lowest_empty_state_shares": {"Si": 0.0, "O": 0.38, "Hf": 0.01, "Mo": 0.61, "Sc": 0.0}, "threshold_shift_V": 0.158, "largest_force_left_eV_per_angstrom": 0.223, "dopants": {"Mo": {"effective_coordination_number": 3.97, "oxygen_bond_angstrom": 1.79, "share_of_its_oxygens_on_Si": 0.04, "share_of_its_oxygens_on_Hf": 0.43}, "Sc": {"effective_coordination_number": 4.41, "oxygen_bond_angstrom": 2.034, "share_of_its_oxygens_on_Si": 0.2, "share_of_its_oxygens_on_Hf": 0.4}}, "Si_O_Si_bridges": 46, "oxygens_on_one_Si": 4, "O_O_bonds": 0}, "structure_from_the_learned_potentials": {"cell_angstrom": [10.5, 10.5, 30.0], "elements": "Si O O Si O O O O O O O O O O Si O O O O Si O Si O Si O O O Si O O Si O Si Si O O O O O Si O O Si Si Si Si Si O O O O O O Si Si O O O Si Si Si Si O O O O O O Si Si O O O O O Hf O O Hf Hf O O O Hf Hf O Hf O Hf O O Hf O O O O O O O O O O Hf Hf O Hf O Hf Hf Hf O O Hf O O O O O O O O Hf O O O O O O Hf O O Hf O Hf Hf O Hf O Hf Hf Hf O O O O O Mo O O O Mo O O O Mo O Mo O O O Mo O O O O Sc O O O Sc O O Mo", "tags": "01100000110010110111111101010010011001101110101111100110110000110000011012222112121222122211122222122121112111112111221112112121122211112221212211111111111111111111111111111", "positions_angstrom": [[5.218, 5.362, 7.816], [1.269, 6.163, 11.538], [7.945, 3.821, 9.138], [4.324, 3.213, 5.928], [1.137, 1.319, 5.743], [6.629, 0.207, 5.946], [0.399, 10.289, 7.898], [4.559, 6.758, 7.257], [2.139, 4.315, 9.926], [3.271, 10.136, 16.707], [2.836, 3.386, 5.286], [2.194, 7.564, 6.473], [0.804, 8.067, 9.744], [7.838, 1.337, 8.063], [1.421, 3.081, 9.155], [9.707, 5.822, 9.86], [4.456, 1.588, 6.056], [9.021, 9.195, 9.569], [6.152, 6.766, 11.473], [9.326, 1.272, 11.855], [5.326, 5.426, 9.403], [4.442, 9.782, 9.242], [3.687, 0.039, 10.454], [5.515, 2.592, 11.474], [0.028, 6.51, 5.325], [9.906, 10.243, 11.805], [10.154, 7.907, 7.478], [0.129, 6.881, 10.678], [5.563, 3.87, 5.051], [4.366, 4.037, 7.35], [1.196, 2.481, 12.961], [4.326, 9.26, 6.105], [7.028, 4.199, 5.753], [9.351, 4.605, 8.859], [9.609, 7.645, 11.678], [3.38, 8.829, 8.469], [7.637, 2.713, 5.962], [5.58, 8.826, 9.887], [3.951, 2.585, 11.039], [1.472, 2.885, 6.022], [3.778, 5.579, 11.559], [7.446, 9.092, 11.728], [6.065, 8.364, 11.336], [0.607, 7.782, 6.155], [2.304, 4.926, 11.431], [0.201, 0.11, 6.276], [8.992, 9.06, 11.208], [5.971, 4.148, 11.662], [10.44, 2.426, 11.955], [8.314, 1.239, 13.072], [4.882, 8.852, 12.394], [1.792, 2.91, 7.614], [9.182, 0.542, 5.965], [5.301, 5.462, 11.017], [7.683, 2.217, 9.406], [9.522, 5.233, 7.374], [6.244, 2.052, 10.121], [1.776, 1.7, 9.902], [10.381, 8.952, 8.71], [7.81, 1.194, 6.461], [5.103, 0.162, 6.498], [3.623, 8.076, 7.044], [10.355, 3.378, 9.121], [8.696, 1.524, 10.414], [5.194, 0.178, 8.105], [0.514, 9.245, 5.441], [6.644, 5.122, 7.048], [0.252, 3.848, 5.549], [9.777, 5.136, 5.787], [2.91, 1.35, 10.999], [1.951, 3.893, 12.639], [8.309, 4.967, 5.066], [9.593, 2.06, 20.41], [5.467, 8.508, 23.124], [5.468, 5.789, 22.94], [1.97, 7.043, 24.521], [1.969, 5.79, 22.94], [3.636, 2.845, 18.025], [8.576, 6.278, 20.856], [5.465, 1.788, 24.513], [6.371, 3.844, 18.468], [3.715, 0.495, 24.878], [4.009, 9.705, 21.309], [7.216, 9.626, 23.41], [0.217, 4.381, 23.427], [1.964, 3.263, 23.131], [4.488, 4.082, 19.447], [7.213, 2.935, 24.947], [8.964, 1.788, 24.515], [8.966, 3.266, 23.134], [6.933, 7.261, 21.054], [4.92, 9.217, 17.516], [8.598, 0.654, 15.808], [7.216, 8.19, 24.943], [1.96, 0.54, 22.926], [8.97, 5.794, 22.946], [8.963, 0.541, 22.926], [1.968, 8.51, 23.123], [0.414, 4.321, 21.387], [0.214, 2.935, 24.949], [5.465, 0.537, 22.925], [2.65, 8.841, 14.301], [3.716, 4.378, 23.42], [0.882, 2.914, 19.924], [9.194, 9.993, 18.791], [2.666, 1.001, 18.028], [3.718, 8.192, 24.942], [1.722, 5.947, 20.834], [8.069, 3.219, 19.482], [10.418, 1.704, 16.192], [0.381, 10.314, 16.464], [6.047, 4.828, 16.018], [5.467, 7.042, 24.522], [1.166, 4.55, 16.811], [4.207, 5.613, 20.742], [2.362, 2.135, 16.083], [7.213, 0.493, 24.882], [3.72, 5.746, 24.894], [2.678, 7.705, 20.668], [2.289, 4.384, 19.625], [8.508, 2.712, 17.408], [3.717, 9.626, 23.406], [7.672, 4.463, 21.011], [5.348, 9.613, 15.083], [7.218, 5.747, 24.9], [6.862, 9.834, 17.394], [8.968, 8.513, 23.132], [0.112, 9.772, 21.273], [8.841, 0.221, 20.696], [5.467, 3.262, 23.128], [0.225, 5.747, 24.903], [1.963, 1.788, 24.514], [8.919, 8.263, 16.408], [5.434, 0.718, 20.665], [4.943, 7.504, 20.937], [8.529, 6.478, 18.757], [0.218, 9.628, 23.408], [0.212, 0.493, 24.883], [8.97, 7.045, 24.528], [2.006, 9.666, 20.602], [7.216, 4.38, 23.425], [2.112, 1.258, 20.087], [3.714, 2.936, 24.943], [0.221, 8.191, 24.942], [0.533, 2.306, 14.421], [3.99, 5.278, 17.633], [6.98, 3.264, 16.459], [5.917, 1.914, 16.258], [9.051, 5.318, 16.333], [4.733, 2.562, 20.65], [4.839, 6.236, 16.294], [4.772, 6.822, 14.408], [3.586, 7.668, 16.566], [0.783, 2.06, 18.025], [2.722, 3.828, 16.573], [7.213, 1.455, 19.895], [8.613, 9.785, 17.075], [1.838, 9.562, 18.668], [7.091, 9.932, 21.312], [3.488, 4.646, 15.241], [4.323, 8.558, 14.103], [2.22, 1.27, 12.477], [0.626, 7.049, 17.489], [7.707, 3.13, 14.878], [5.663, 1.758, 12.831], [6.874, 1.254, 14.252], [5.004, 8.115, 19.131], [6.069, 7.278, 16.879], [4.555, 0.293, 18.851], [1.702, 8.778, 16.806], [9.934, 4.3, 18.922], [0.006, 6.847, 20.609], [9.853, 5.802, 17.746]]}, "structure_after_r2SCAN": {"cell_angstrom": [10.5, 10.5, 30.0], "elements": "Si O O Si O O O O O O O O O O Si O O O O Si O Si O Si O O O Si O O Si O Si Si O O O O O Si O O Si Si Si Si Si O O O O O O Si Si O O O Si Si Si Si O O O O O O Si Si O O O O O Hf O O Hf Hf O O O Hf Hf O Hf O Hf O O Hf O O O O O O O O O O Hf Hf O Hf O Hf Hf Hf O O Hf O O O O O O O O Hf O O O O O O Hf O O Hf O Hf Hf O Hf O Hf Hf Hf O O O O O Mo O O O Mo O O O Mo O Mo O O O Mo O O O O Sc O O O Sc O O Mo", "tags": "01100000110010110111111101010010011001101110101111100110110000110000011012222112121222122211122222122121112111112111221112112121122211112221212211111111111111111111111111111", "positions_angstrom": [[5.218, 5.362, 7.816], [1.297, 6.158, 11.425], [8.066, 3.803, 9.126], [4.324, 3.213, 5.928], [1.137, 1.319, 5.743], [6.629, 0.207, 5.946], [0.399, 10.289, 7.898], [4.559, 6.758, 7.257], [2.45, 4.465, 9.768], [4.583, 10.752, 16.83], [2.836, 3.386, 5.286], [2.194, 7.564, 6.473], [0.835, 8.1, 9.726], [7.838, 1.337, 8.063], [1.577, 3.24, 9.153], [9.598, 5.99, 9.85], [4.456, 1.588, 6.056], [9.063, 9.24, 9.611], [6.319, 6.876, 11.453], [9.532, 1.36, 11.874], [5.421, 5.486, 9.382], [4.446, 9.784, 9.243], [3.691, 0.071, 10.427], [5.703, 2.725, 11.523], [0.028, 6.51, 5.325], [10.034, 10.308, 11.845], [10.154, 7.907, 7.478], [0.137, 6.94, 10.666], [5.563, 3.87, 5.051], [4.366, 4.037, 7.35], [1.56, 2.633, 12.98], [4.326, 9.26, 6.105], [7.028, 4.199, 5.753], [9.402, 4.702, 8.891], [9.712, 7.731, 11.733], [3.38, 8.829, 8.469], [7.637, 2.713, 5.962], [5.576, 8.896, 9.987], [4.198, 2.609, 10.943], [1.472, 2.885, 6.022], [3.908, 5.816, 11.497], [7.55, 9.216, 11.748], [6.169, 8.471, 11.409], [0.607, 7.782, 6.155], [2.487, 5.082, 11.278], [0.201, 0.11, 6.276], [9.091, 9.142, 11.254], [6.104, 4.296, 11.612], [10.641, 2.453, 12.25], [8.385, 1.37, 12.98], [5.129, 8.924, 12.624], [1.792, 2.91, 7.614], [9.182, 0.542, 5.965], [5.431, 5.608, 10.985], [7.883, 2.201, 9.436], [9.522, 5.233, 7.374], [6.567, 2.002, 10.353], [1.886, 1.898, 9.985], [10.381, 8.952, 8.71], [7.81, 1.194, 6.461], [5.103, 0.162, 6.498], [3.623, 8.076, 7.044], [10.55, 3.66, 9.291], [9.081, 1.655, 10.355], [5.194, 0.178, 8.105], [0.514, 9.245, 5.441], [6.644, 5.122, 7.048], [0.252, 3.848, 5.549], [9.777, 5.136, 5.787], [3.079, 1.45, 10.976], [2.246, 3.996, 12.441], [8.309, 4.967, 5.066], [10.893, 2.736, 20.464], [6.784, 9.245, 23.232], [6.785, 6.526, 23.048], [3.287, 7.781, 24.629], [3.286, 6.527, 23.048], [4.878, 3.418, 18.027], [9.972, 6.925, 20.932], [6.782, 2.525, 24.621], [7.635, 4.413, 18.516], [5.032, 1.232, 24.986], [5.293, 10.449, 21.44], [8.533, 10.363, 23.518], [1.534, 5.118, 23.535], [3.281, 4.0, 23.239], [5.768, 4.672, 19.465], [8.53, 3.673, 25.055], [10.28, 2.525, 24.624], [10.283, 4.004, 23.242], [8.344, 7.91, 21.199], [6.152, 9.745, 17.734], [9.936, 1.135, 16.005], [8.532, 8.927, 25.052], [3.277, 1.277, 23.034], [10.287, 6.532, 23.054], [10.28, 1.278, 23.035], [3.285, 9.247, 23.231], [1.714, 5.043, 21.482], [1.531, 3.672, 25.057], [6.782, 1.274, 23.034], [3.409, 9.283, 14.747], [5.033, 5.115, 23.528], [2.207, 3.543, 20.065], [10.349, 10.602, 18.927], [3.909, 1.551, 18.161], [5.035, 8.929, 25.05], [3.061, 6.602, 20.917], [9.343, 3.889, 19.53], [11.659, 2.276, 16.426], [1.752, 10.948, 16.814], [7.399, 5.288, 16.009], [6.784, 7.779, 24.63], [2.438, 5.2, 16.813], [5.606, 6.152, 20.839], [3.407, 2.655, 16.089], [8.53, 1.231, 24.99], [5.037, 6.484, 25.003], [4.12, 8.301, 20.945], [3.607, 5.014, 19.713], [9.795, 3.289, 17.414], [5.034, 10.364, 23.514], [9.023, 5.129, 21.064], [6.262, 10.242, 14.816], [8.534, 6.484, 25.008], [8.034, 10.278, 17.335], [10.284, 9.25, 23.24], [1.416, 10.471, 21.387], [10.142, 0.905, 20.806], [6.784, 4.0, 23.236], [1.542, 6.485, 25.011], [3.28, 2.525, 24.622], [10.342, 8.822, 16.542], [6.729, 1.375, 20.776], [6.331, 8.016, 21.13], [9.858, 7.157, 18.85], [1.535, 10.366, 23.516], [1.529, 1.231, 24.991], [10.286, 7.782, 24.636], [3.329, 10.24, 20.76], [8.533, 5.118, 23.533], [3.378, 1.836, 20.204], [5.031, 3.673, 25.052], [1.538, 8.928, 25.05], [1.327, 2.738, 14.554], [5.26, 5.92, 17.64], [8.243, 3.65, 16.429], [7.037, 2.388, 16.414], [10.364, 5.964, 16.408], [5.994, 3.199, 20.71], [6.248, 6.681, 16.312], [5.965, 7.287, 14.534], [4.979, 8.344, 16.496], [2.123, 2.785, 18.189], [3.908, 4.305, 16.59], [8.511, 2.144, 20.022], [9.823, 10.301, 17.206], [3.305, 10.044, 18.838], [8.398, 10.616, 21.429], [4.78, 5.0, 15.276], [5.094, 8.967, 14.459], [2.497, 1.373, 12.493], [2.009, 7.624, 17.64], [8.742, 3.44, 14.811], [5.77, 2.131, 13.014], [7.104, 1.669, 14.285], [6.32, 8.636, 19.311], [7.393, 7.73, 17.006], [5.86, 0.885, 18.972], [2.954, 9.35, 16.897], [11.218, 4.952, 18.995], [1.397, 7.577, 20.688], [11.158, 6.447, 17.823]]}, "run_times": ["melt and quench of 2 cells with the learned potential PET-MAD, 64 runs (173 atoms): 3,276 to 6,754 s each on 4 vCPUs (AMD EPYC).", "r²SCAN relaxation, 128 runs (173 atoms): 110 to 1,056 s each on 16 vCPUs (AMD EPYC, Intel Xeon).", "HSE06 single point, 4 runs (173 atoms): 512 to 878 s each on 16 vCPUs (AMD EPYC, Intel Xeon)."]}